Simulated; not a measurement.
{"formula": "Rb2PuO2Cl4", "space_group": "C2/m", "property": "orbital make-up of the electronic states", "method": {"name": "r²SCAN+U (U = 1 eV on Pu), with Löwdin's projections of the states", "program": "dft", "known_error": "We haven't tested it with a U on an f shell, and without a U another choice of orbitals often changes a share by 10 to 60% of itself, and typically moves a centre by 0.1 eV, or by 0.3 for an early metal's d and 0.7 for a metal's p."}, "notes": ["The DFT code projects the states on free atoms' orbitals, made orthogonal by Löwdin's method, and our own script averages over energy, so counts and shares are approximate.", "A shell's centre is the mean energy of the middle 80% of its filled states, over all its element's atoms, and its marks are the means around their 10% and 90% points. Its count includes its share of the bonds, so a formally empty shell has one too.", "What a shell has below the lowest energy that is counted, as in the 2s bands of N, O and F, is left out, so its count can be short.", "Energies are from the valence-band top, and states are counted down to −12 eV, or −17 for Rb 4p. A shell may have gaps between its marks, so its centre is a mean and needn't be a level. Weight in a distant band can pull a mark far out, and the centre too.", "The U lowers the filled states of the shell that it acts on and raises the empty ones, so these figures depend on its size.", "In reality the 5f states of Pu are much changed by spin–orbit coupling and by correlation, which are left out, so their figures are only a rough guide.", "The shares of the highest filled and the lowest empty state are means over any states that are degenerate with them. Those within 0.3 eV can differ, since a flatter band nearby can outweigh that state.", "The rest of the states lies in shells that aren't named, such as most elements' outer s, or in no orbital, as between the atoms. Most metals' empty p shells aren't projected on, so their neighbours' counts and shares take in part of that weight.", "The d shell of Pu is wide enough to take in part of the neighbours' states, so its weight in the filled states can be too high.", "These states are calculated without spin–orbit coupling, which would split Rb 4p.", "The remaining notes are on the crystal's structure and ground state.", "r²SCAN+U can choose the wrong magnetic order, or give one to a crystal that really has none."], "caution": "The crystal's structure or ground state is in some doubt; see the notes after the results.", "values": {"filled_shells": {"Rb 4p": {"electrons_per_atom": 6.0, "centre_eV": -8.61, "lower_mark_eV": -8.7, "upper_mark_eV": -8.6}, "Pu 6d": {"electrons_per_atom": 1.7, "centre_eV": -3.03, "lower_mark_eV": -3.8, "upper_mark_eV": -1.5}, "Pu 5f": {"electrons_per_atom": 4.9, "centre_eV": -2.02, "lower_mark_eV": -3.1, "upper_mark_eV": -0.6}, "O 2p": {"electrons_per_atom": 4.1, "centre_eV": -3.33, "lower_mark_eV": -3.7, "upper_mark_eV": -2.0}, "Cl 3p": {"electrons_per_atom": 5.5, "centre_eV": -1.06, "lower_mark_eV": -2.0, "upper_mark_eV": -0.4}}, "shares_within_0.3_eV_of_the_valence_band_top_percent": {"Cl 3p": 80, "Pu 5f": 16, "O 2p": 2, "the rest": 2}, "shares_within_0.3_eV_of_the_conduction_band_bottom_percent": {"Pu 5f": 90, "Cl 3p": 8, "the rest": 1}, "shares_of_the_highest_filled_state_percent": {"Cl 3p": 79, "Pu 5f": 19, "the rest": 1}, "shares_of_the_lowest_empty_state_percent": {"Pu 5f": 92, "Cl 3p": 7, "the rest": 2}, "other_spins_edge_below_the_valence_band_top_eV": 0.27, "other_spins_edge_above_the_conduction_band_bottom_eV": 0.31, "top_and_bottom_have_opposite_spins": false}, "structure": {"cell": {"a": 11.521, "b": 7.61, "c": 5.606, "beta": 94.4}, "sites": [["Rb", "4i", 0.3457, 0, 0.711], ["Pu", "2a", 0, 0, 0], ["O", "4i", 0.1102, 0, 0.2288], ["Cl", "8j", 0.1095, 0.2564, 0.7769]], "relaxed_in": "r²SCAN+U (U = 1 eV on Pu)", "starting_structure": "a measured one from the Crystallography Open Database"}, "ground_state": {"method": "r²SCAN+U", "program": "dft", "energy_above_hull_meV_per_atom": 0, "magnetic_order": "ferromagnetic", "kind_of_order_is_decided_in_this_method": false}, "notes_on_the_results": {"notes": ["The highest energy at which Rb 4p holds most of the states is −8.50 eV, and the next band begins 4.65 eV above that.", "The remaining notes are on the crystal's structure and ground state.", "The ground state's moments on plutonium are the spins alone, without the orbital moments that spin–orbit coupling brings. The real moments on plutonium, and their order, may be quite different, or they may vanish.", "The magnetic order is undecided, since the lowest states are too close to rank with confidence.", "The gap depends on the order: in r²SCAN+U and on the same k-points, another state, with opposed spins and no net moment, has a gap that is 0.08 eV wider.", "The electrons with a U may settle in several states, and this is the lowest that a search found in this cell."]}, "run_times": {"this_property": ["r²SCAN+U single point with density of states (9 atoms, 80 k-points, 810-point k-mesh for the density of states, spin-polarised): 38 s on 16 vCPUs (AMD EPYC)."]}}